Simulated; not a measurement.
{"formula": "Rh2AgB", "space_group": "P-3m1", "property": "orbital make-up of the electronic states", "method": {"name": "r²SCAN, with Löwdin's projections of the states", "program": "our DFT code", "known_error": "In our tests on 61 crystals, our DFT code and VASP agreed within 0.05 eV on a centre and 1 point on a share nine times in ten, but another choice of orbitals often changes a share by 10 to 60% of itself, and typically moves a centre by 0.1 eV, or by 0.3 for an early metal's d and 0.7 for a metal's p."}, "notes": ["Our DFT code projects the states on free atoms' orbitals, made orthogonal by Löwdin's method, and our own script averages over energy, so counts and shares are approximate.", "A shell's centre is the mean energy of the middle 80% of its filled states, over all its element's atoms, and its marks are the means around their 10% and 90% points. Its count includes its share of the bonds, so a formally empty shell has one too.", "Energies are from the Fermi level, and states are counted down to −12 eV, or −17 for B 2p. A shell may have gaps between its marks, so its centre is a mean and needn't be a level. Weight in a distant band can pull a mark far out, and the centre too.", "Densities of states are of both spins, and are converged to about 5%, except beside narrow peaks and in dips. Those at the Fermi level are averaged over about 0.1 eV, so beside a steep edge they take in its tail.", "The rest of the states lies in shells that aren't named, such as most elements' outer s, or in no orbital, as between the atoms. Most metals' empty p shells aren't projected on, so their neighbours' counts and shares take in part of that weight."], "values": {"filled_shells": {"Rh 4d": {"electrons_per_atom": 8.3, "centre_eV": -2.62, "lower_mark_eV": -5.7, "upper_mark_eV": -0.5}, "Ag 4d": {"electrons_per_atom": 9.8, "centre_eV": -4.29, "lower_mark_eV": -5.4, "upper_mark_eV": -2.6}, "B 2p": {"electrons_per_atom": 2.2, "centre_eV": -4.89, "lower_mark_eV": -6.5, "upper_mark_eV": -2.7}}, "states_at_the_fermi_level_per_eV_per_atom": 0.45, "mean_states_per_eV_per_atom_in_ranges_from_the_fermi_level": {"−1.5 to 0 eV": 1.06, "−0.3 to 0 eV": 0.82, "0 to 0.3 eV": 0.4, "0 to 1.5 eV": 0.34}, "shares_at_the_fermi_level_percent": {"Rh 4d": 79, "B 2p": 4, "Ag 4d": 4, "the rest": 13}, "states_at_the_fermi_level_per_eV_per_atom_of_its_element": {"Rh 4d": 0.71, "Ag 4d": 0.071, "B 2p": 0.077}}, "structure": {"cell": {"a": 2.982, "c": 6.871}, "sites": [["Rh", "2d", "1/3", "2/3", 0.3281], ["Ag", "1a", 0, 0, 0], ["B", "1b", 0, 0, 0.5]], "relaxed_in": "r²SCAN", "starting_structure": "a calculated one from the Alexandria database"}, "ground_state": {"method": "r²SCAN", "program": "our DFT code", "energy_above_hull_meV_per_atom": 63, "magnetic_order": "none"}, "notes_on_the_results": {"notes": ["Within 1.5 eV of the Fermi level the density of states, per eV and atom and averaged over about 0.1 eV, is highest (1.37) at −0.35 eV. It stays above half of that from −2.68 to −0.12 eV, which reaches beyond those 1.5 eV. Within 1.5 eV of the Fermi level it is lowest (0.26) at the upper end of that range."]}, "run_times": {"this_property": ["Our DFT code, r²SCAN single point with density of states (4 atoms, 980 k-points, 6,250-point k-mesh for the density of states): 19 s on 4 vCPUs (AMD EPYC)."]}}